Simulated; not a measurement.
{"formula": "Y4O4Se3", "space_group": "Amm2", "property": "effective masses", "method": {"name": "r²SCAN without spin–orbit coupling or phonons, as the bare bands' conductivity masses, averaged over each edge's carriers at 300 K", "program": "The DFT code and BoltzTraP2 26.3.1", "known_error": "In our tests against HSE06 with spin–orbit coupling, r²SCAN's mean masses were 8% off for the electrons of 12 semiconductors and 13% off for the holes of nine, which were mostly too light."}, "notes": ["A carrier's mass is the harmonic mean over directions.", "The distance to the next band is the least at one k-point, among the states within 0.1 eV of the edge.", "Coordinates of k are in the reciprocal axes of the conventional cell.", "The remaining notes are on the crystal's structure and ground state.", "The gap in r²SCAN is typically 20 to 30% too narrow, by our tests."], "structure": {"cell": {"a": 8.306, "b": 3.843, "c": 12.414}, "sites": [["Y", "2a", 0, 0, 0], ["Y", "2b", 0.5, 0, 0.016], ["Y", "4c", 0.2378, 0, 0.676], ["O", "2a", 0, 0, 0.5861], ["O", "2b", 0.5, 0, 0.6126], ["O", "4c", 0.2451, 0, 0.0816], ["Se", "2a", 0, 0, 0.3105], ["Se", "4c", 0.3521, 0, 0.3504]], "relaxed_in": "r²SCAN", "starting_structure": "a calculated one from the Alexandria database"}, "values": {"electron_mass_mₑ": 0.23, "electron_masses_by_direction_mₑ": {"along a": 0.08, "along b": 1.9, "along c": 6.3}, "electron_density_of_states_mass_mₑ": 0.82, "effective_density_of_conduction_states_at_300_K_per_cm3": 1.9e+19, "conduction_bottom_at": "zone-boundary point k = (0.5, 0, 0)", "distance_to_the_next_conduction_band_eV": 1.35, "hole_mass_mₑ": 0.65, "hole_masses_by_direction_mₑ": {"along b": 0.34, "along a": 0.72, "along c": 3.1}, "hole_density_of_states_mass_mₑ": 0.94, "effective_density_of_valence_states_at_300_K_per_cm3": 2.3e+19, "valence_top_at": "zone-boundary point k = (0.5, 0, 0)", "distance_to_the_next_valence_band_eV": 0.22}, "ground_state": {"method": "r²SCAN", "program": "dft", "energy_above_hull_meV_per_atom": 1, "magnetic_order": "none"}, "run_times": {"this_property": ["r²SCAN single point with band energies (11 atoms, 48 k-points, bands at 66 k-points): 34 s on 4 vCPUs (AMD EPYC).", "r²SCAN single point with band energies, 5 runs (11 atoms, 48 k-points): from 11 s (bands at 320 k-points) to 21 s (bands at 251 k-points) on 16 vCPUs (AMD EPYC), summing to 82 s.", "BoltzTraP2, band interpolation and Boltzmann transport (11 atoms, 3 bands, 766 irreducible k-points): 27 s on 4 vCPUs (Intel Xeon).", "Together these used 26 vCPU-minutes."]}}